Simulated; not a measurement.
{"formula": "Eu3SbO7", "space_group": "Cmcm", "property": "Bader charges", "method": {"name": "r²SCAN, with Bader's analysis of the density", "program": "our DFT code", "known_error": "In our tests on over 100 crystals, our DFT code's and VASP's mean charges of an element differed by 0.01 e in the median, and by about 0.3 e at most, in perchlorates, where our DFT code's match a calculation with all the electrons."}, "notes": ["Sites are numbered by element in the order of the structure's list, and are given only where an element's atoms differ by 0.05 e or more.", "A Bader charge is not an oxidation state: in a salt it's usually smaller, and in an alloy it also counts how the atoms share the space.", "Our own script averages the atoms' charges, and gives any maximum of the density on a bond between two like atoms of a non-metal or metalloid to those atoms.", "The values leave out spin–orbit coupling.", "The remaining notes are on the crystal's structure and ground state.", "r²SCAN puts Eu's filled 4f levels too high, which narrows the gap of a compound of divalent Eu or closes it, and its volume can be 5% too small. It also binds trivalent Eu too weakly, by about 0.6 eV for each Eu atom beyond its usual error, in our test against measurement.", "Beside the open 4f shell of trivalent Ce, Eu or Yb, the gap in r²SCAN usually opens at the 4f levels, and was 4 to 8 times too narrow in our tests on five oxides.", "r²SCAN can choose the wrong magnetic order, or give one to a crystal that really has none."], "caution": "The crystal's structure or ground state is in some doubt; see the notes after the results.", "values": {"mean_charges_e": {"Eu": 2.09, "Sb": 3.06, "O": -1.33}, "charges_of_unlike_sites_e": {"O1": -1.28, "O2": -1.35, "O3": -1.33, "O4": -1.34}, "mean_basin_volumes_Å3": {"Eu": 15.1, "Sb": 9.1, "O": 14.0}}, "structure": {"cell": {"a": 7.468, "b": 10.716, "c": 7.624}, "sites": [["Eu", "4a", 0, 0, 0], ["Eu", "8g", 0.236, 0.2654, 0.25], ["Sb", "4b", 0, 0.5, 0], ["O", "4c", 0, 0.1362, 0.25], ["O", "4c", 0, 0.438, 0.25], ["O", "4c", 0, 0.8717, 0.25], ["O", "16h", 0.1947, 0.3768, 0.528]], "relaxed_in": "r²SCAN", "starting_structure": "a calculated one from the Materials Project"}, "ground_state": {"method": "r²SCAN", "program": "our DFT code", "energy_above_hull_meV_per_atom": 0, "magnetic_order": "ferromagnetic"}, "notes_on_the_results": {"notes": ["The remaining notes are on the crystal's structure and ground state.", "Its Eu has a moment of about 6 μB, which marks it as trivalent, or nearly so. The real trivalent ion has no moment in its ground state, since its orbital moment, which is left out here, cancels its spin. r²SCAN also puts its one empty majority-spin 4f level at or just above the Fermi level, which closes any real gap or makes it far too narrow."]}, "run_times": {"this_property": ["Our DFT code, r²SCAN single point with Bader charges (22 atoms, 192 k-points, spin-polarised): 77 s on 16 vCPUs (AMD EPYC)."]}}